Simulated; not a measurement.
{"formula": "CsSnI2Br", "space_group": "P4/mmm", "property": "Bader charges", "method": {"name": "r²SCAN+rVV10, with Bader's analysis of the density", "program": "our DFT code", "known_error": "In our tests on over 100 crystals, our DFT code's and VASP's mean charges of an element differed by 0.01 e in the median, and by about 0.3 e at most, in perchlorates, where our DFT code's match a calculation with all the electrons."}, "notes": ["A Bader charge is not an oxidation state: in a salt it's usually smaller, and in an alloy it also counts how the atoms share the space.", "Our own script averages the atoms' charges, and gives any maximum of the density on a bond between two like atoms of a non-metal or metalloid to those atoms.", "The values leave out spin–orbit coupling.", "The remaining notes are on the crystal's structure and ground state.", "With spin–orbit coupling a gap in r²SCAN+rVV10 is usually too narrow, so it needn't be nearer the real one than the gap without."], "caution": "The crystal's structure or ground state is in some doubt; see the notes after the results.", "values": {"mean_charges_e": {"Cs": 0.87, "Sn": 1.04, "I": -0.61, "Br": -0.69}, "mean_basin_volumes_Å3": {"Cs": 45.3, "Sn": 22.9, "I": 53.2, "Br": 43.4}}, "structure": {"cell": {"a": 6.177, "c": 5.751}, "sites": [["Cs", "1a", 0, 0, 0], ["Sn", "1d", 0.5, 0.5, 0.5], ["I", "2e", 0, 0.5, 0.5], ["Br", "1c", 0.5, 0.5, 0]], "relaxed_in": "r²SCAN+rVV10", "starting_structure": "a calculated one, made by putting other elements into a structure from the Materials Project or the Crystallography Open Database and relaxing it with the learned potential PET-OMat"}, "ground_state": {"method": "r²SCAN+rVV10", "program": "our DFT code", "energy_above_hull_meV_per_atom": 25, "magnetic_order": "none"}, "notes_on_the_results": {"notes": ["The remaining notes are on the crystal's structure and ground state.", "The crystal's relaxation began in space group Cm with 5 atoms in the primitive cell, and ended within 0.03 Å of the higher symmetry of space group P4/mmm.", "In r²SCAN+rVV10, a gap as narrow as this crystal's is often half the real one, or less."]}, "run_times": {"this_property": ["Our DFT code, r²SCAN+rVV10 single point with Bader charges (5 atoms, 180 k-points): 35 s on 4 vCPUs (Intel Xeon)."]}}